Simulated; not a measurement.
{"material": "amorphous Si₆₆Ti₂₅Sr₉ oxide", "nominal_atomic_percent": {"O": 65.64, "Si": 22.68, "Sr": 3.09, "Ti": 8.59}, "how_its_cells_were_made": "The learned potential PET-MAD-S 1.6 cooled 6 melts of about 100 atoms (starting temperature 3800 to 4300 K) at 83 to 94 K/ps, with its pressure corrected to DFT's, to 45% of their starting temperature, and then to 300 K in a few ps. VASP, in r²SCAN+rVV10 without spin, then relaxed each glass's atoms and volume at 0 K. Springs kept the hot anions from pairing. So fast a quench leaves more disorder than a real glass has, and the composition may really crystallise or unmix.", "cell": "Number 5 of 6. One cell's values scatter about the glass's.", "atoms_in_the_cell": {"O": 65, "Si": 23, "Sr": 3, "Ti": 8}, "structure": {"method": "A learned potential's quench, last relaxed in r²SCAN+rVV10 by our DFT code.", "cubic_cell_side_angstrom": 11.316, "positions_angstrom": {"O": [[3.65, 7.78, 1.99], [5.77, 10.94, 6.22], [3.97, 6.71, 10.97], [10.47, 4.85, 10.49], [3.77, 5.19, 1.86], [4.01, 10.49, 0.94], [11.01, 1.14, 1.98], [2.11, 1.2, 0.48], [9.17, 7.72, 3.81], [10.52, 6.82, 7.98], [7.9, 2.49, 0.58], [1.86, 1.77, 3.61], [8.39, 0.91, 3.13], [4.08, 2.73, 2.54], [7.82, 9.79, 4.77], [7.11, 5.47, 5.21], [4.81, 9.96, 8.47], [3.58, 5.49, 8.65], [3.99, 2.23, 5.18], [1.4, 10.59, 4.56], [3.16, 3.35, 7.38], [8.18, 11.18, 11.21], [4.03, 0.29, 3.36], [1.48, 8.27, 5.86], [10.99, 6.43, 5.54], [7.92, 11.14, 8.43], [5.53, 7.09, 3.73], [8.15, 2.95, 4.78], [3.2, 10.19, 6.44], [0.85, 5.35, 3.32], [1.53, 4.01, 9.49], [9.96, 9.17, 5.94], [5.83, 4.52, 3.26], [8.37, 0.73, 5.96], [6.97, 8.79, 7.37], [4.08, 1.04, 7.59], [5.48, 9.53, 2.83], [9.36, 5.01, 3.81], [10.28, 10.07, 3.44], [6.09, 0.57, 1.67], [8.11, 5.02, 0.55], [0.35, 7.87, 3.01], [11.03, 2.28, 10.46], [5.83, 2.97, 7.04], [9.5, 9.48, 9.81], [1.69, 6.31, 0.91], [0.94, 3.8, 1.19], [7.13, 3.87, 9.66], [10.49, 5.83, 1.52], [10.48, 1.45, 4.65], [9.04, 4.66, 6.5], [9.23, 7.12, 10.9], [2.56, 7.87, 9.01], [4.56, 5.48, 5.55], [10.57, 3.68, 8.21], [3.44, 8.65, 4.36], [1.35, 5.18, 7.14], [10.21, 9.06, 1.03], [1.13, 10.17, 1.88], [5.23, 7.42, 8.83], [0.53, 9.27, 8.09], [6.86, 9.25, 9.97], [1.93, 10.13, 10.21], [0.34, 8.08, 10.41], [5.71, 3.88, 0.67]], "Si": [[2.37, 4.47, 8.18], [7.18, 3.82, 11.25], [1.34, 8.86, 9.41], [3.28, 6.5, 1.09], [9.53, 5.67, 0.19], [2.36, 9.51, 5.25], [4.36, 2.43, 6.77], [3.78, 6.92, 9.4], [11.24, 3.69, 9.67], [11.19, 9.22, 2.31], [10.14, 8.45, 10.86], [4.89, 4.03, 2.05], [8.83, 1.47, 4.58], [3.49, 1.79, 3.71], [8.42, 4.52, 5.0], [0.74, 5.29, 1.73], [6.0, 8.87, 8.66], [4.56, 8.28, 3.24], [9.27, 9.19, 4.44], [5.68, 5.63, 4.44], [8.1, 10.33, 9.83], [4.45, 10.86, 7.17], [4.93, 10.92, 2.2]], "Sr": [[2.32, 6.12, 5.04], [6.1, 5.24, 7.65], [8.11, 2.31, 7.94]], "Ti": [[0.57, 2.09, 0.77], [10.7, 5.29, 7.12], [7.82, 0.9, 1.36], [11.18, 8.17, 6.8], [7.46, 10.42, 6.46], [2.29, 10.75, 0.54], [0.43, 0.62, 3.66], [10.51, 6.45, 3.73]]}}, "density": {"method": "The volume that VASP's r²SCAN+rVV10 gave after the learned potential's quench.", "known_error": "It was 4% from the measured density (root mean square) in 45 oxide glasses and dense films.", "g_per_cm3": 2.67}, "thermal_conductivity": {"method": "Calculated by the harmonic theory of Allen and Feldman, in r²SCAN+rVV10 without spin, by our plane-wave PAW DFT code. That relaxed the cell's atoms again at its volume, to 0.003 eV/Å, and found its force constants by perturbation theory, at 500 eV and Γ. They were interpolated to 4×4×4 wavevectors, with the long-ranged forces of the Born charges. A mode's diffusivity sums its couplings to the others by the heat flux, and we gave that sum's delta function a Gaussian's standard deviation of 1.4 meV, which is four spacings of the lower half of the modes. The modes have Bose–Einstein statistics, and the structure is frozen at every temperature. Anharmonicity, the long free paths of sound waves, any electrons' heat and a film's interfaces are left out.", "known_error": "It usually reads low, and it failed its check on films. For about 55 bulk oxide glasses at room temperature, it gave a median 0.8 of the measured value, and 0.65 to 1.1 for eight in ten. About a quarter of those were measured as diffusivities, which we multiplied by our own heat capacities. For 19 oxide and nitride films the median was 0.8 too, but that range was 0.5 to 1.6, and it predicted the changes between one laboratory's films no better than assuming none. In–Zn and In–Ga–Zn oxides read 0.45 to 0.75, and no oxide of Hf or Zr could be checked. Other temperatures are nearly unchecked, and the cold values can be much lower still, as Si₃N₄'s was at 100 K.", "at_300_k_w_per_m_k": 0.837, "along_x_y_and_z_at_300_k_w_per_m_k": [0.78, 0.902, 0.829], "by_temperature_w_per_m_k": {"100 K": 0.444, "150 K": 0.599, "200 K": 0.705, "250 K": 0.78, "300 K": 0.837, "400 K": 0.915, "500 K": 0.964, "600 K": 0.995}}, "dielectric_response": {"method": "Perturbation theory in r²SCAN+rVV10 by our DFT code, on a shifted 2×2×2 mesh, with the ions' part from the harmonic modes at Γ. One soft mode can dominate that part in a cell.", "known_error": "These weren't themselves checked against measurements. In 356 oxide cells both constants were a median 2% above those of a method in VASP, whose static constant erred by about 25% against measured oxides. That one was 1.6 to 1.8 times too high for five of nine films with much La or Zr, and only 0.4 to 0.6 of the four highest measured constants, those of Nb₂O₅, SrTa₂O₆, LaLuO₃ and a bismuth borate.", "electronic_dielectric_constant": 2.67, "static_dielectric_constant": 6.41, "mean_born_charges_e": {"O": -1.84, "Si": 3.48, "Sr": 2.45, "Ti": 4.06}}, "run_times": ["r²SCAN+rVV10 relaxation, perturbation theory with a field and Allen–Feldman sums in our DFT code (99 atoms): 354 s on 16 vCPUs (AMD EPYC)."]}